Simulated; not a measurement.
{"material": "amorphous Si₀.₇La₀.₃O₁.₈₅ on 4H-SiC", "family": "amorphous insulators on GaN and silicon carbide", "design": {"channel": "4H-SiC", "host": "Si", "guest": "La", "share": 0.3, "nitrogen": 0}, "what": "one periodic stack of amorphous Si₀.₇La₀.₃O₁.₈₅ and 4H-SiC(0001), with two interfaces", "formula": "La10C120H24O75Si144", "method": "Quenched from the melt with the learned potential PET-MAD, and partly relaxed in r²SCAN with the channel's inner planes held. The barriers use this stack's line-up, HSE06 edges for the channel, and dielectric-dependent PBE0 edges for the vibrating glass. The channel is two mirrored halves, whose backs are capped with hydrogen and face each other across a gap.", "check_against_measurements": {"summary": "Barriers for holes were compared with 18 photoemission values from three groups, mostly of simple oxides on GaN. A change of insulator within one group's values was 0.63 eV off, against 1.03 eV for predicting no change, but among the metal oxides alone it was hardly better than predicting no change. Barriers for electrons failed the same check (1.6 eV off, no better than no change), and oxynitrides, the interface's own dipole and the other properties are unchecked.", "properties": {"barrier for holes": {"bar": "missed, with an error in a change of 0.63 eV, where 0.5 was allowed and predicting no change gives 1.03", "least_change_taken_as_resolved": "0.65 eV"}}, "failed": {"barrier for electrons": "an error in a change of 1.63 eV, against a bar of 0.50 and 1.60 for predicting no change"}}, "known_limit": "Against 12 measured cases on GaN and SiC, ten of this method's conduction edges were within about 0.8 eV, as often high as low. MgO's was about 3 eV too low, and that of an oxide of Al and Ti 1.5 eV too high. So a change in the barrier for electrons between insulators was no better than predicting none.", "caveats": ["By our own rule, a cell is partly crystallised if its cations' strongest Bragg peak is over half a perfect crystal's. Glassy ones have 0.15 to 0.4 of it, and some lie between.", "The hybrid's gaps of these glasses can miss those of real films by about 2 eV either way. Silica's is 9.9 eV against a measured 8.9 (Afanas'ev and Stesmans, 2000), and MgO's barriers on GaN are 2.3 eV for holes and 0.1 for electrons, against a measured 1.2 and 2.8 (Supardan and colleagues, 2019)."], "against_photoemission": "This very pair wasn't compared. In the check's SiO₂ on 4H-SiC, the insulator's conduction edge over the channel's valence edge is 0.13 eV above one group's measured value, and the barrier for holes is 0.88 eV above one group's measured value. This design may miss by another amount.", "quench_ps": 13.8, "partly_crystallised": false, "strongest_bragg_peak_of_the_cations": 0.216, "barriers_ev": {"electrons": 2.451, "holes": 2.312}, "r2scan_gap_at_one_k_point_ev": 2.626, "largest_force_left_ev_angstrom": 0.475, "structure_from_learned_potential": {"lattice_angstrom": [[9.228, 5.328, 0.0], [-9.228, 5.328, 0.0], [0.0, 0.0, 45.074]], "sites_fractional": [["Si", 0.9977, 0.5021, 0.606], ["Si", 0.1697, 0.841, 0.609], ["Si", 0.9977, 0.0051, 0.6092], ["Si", 0.1653, 0.3391, 0.6088], ["Si", 0.3348, 0.6705, 0.6065], ["Si", 0.3329, 0.1667, 0.6079], ["Si", 0.4996, 0.5045, 0.6073], ["Si", 0.6655, 0.8372, 0.6065], ["Si", 0.4993, 0.0017, 0.6059], ["Si", 0.6662, 0.3343, 0.6063], ["Si", 0.832, 0.6666, 0.6072], ["Si", 0.828, 0.1681, 0.61], ["C", 0.1671, 0.6714, 0.5951], ["C", 0.3322, 0.0022, 0.593], ["C", 0.1661, 0.1707, 0.5954], ["C", 0.3318, 0.5015, 0.5936], ["C", 0.4997, 0.8351, 0.5924], ["C", 0.4986, 0.336, 0.595], ["C", 0.6673, 0.6697, 0.5937], ["C", 0.8324, 0.0035, 0.5947], ["C", 0.666, 0.169, 0.5932], ["C", 0.8317, 0.5018, 0.5922], ["C", 0.9997, 0.8369, 0.5956], ["C", 0.9977, 0.3337, 0.5947], ["Si", 0.167, 0.6681, 0.5523], ["Si", 0.3328, 0.0002, 0.5517], ["Si", 0.1663, 0.1674, 0.5527], ["Si", 0.3328, 0.4998, 0.5519], ["Si", 0.5, 0.8335, 0.5513], ["Si", 0.4995, 0.3336, 0.5522], ["Si", 0.6669, 0.6671, 0.5518], ["Si", 0.8332, 0.0008, 0.5524], ["Si", 0.6671, 0.1672, 0.5518], ["Si", 0.8329, 0.5001, 0.5512], ["Si", 0.0001, 0.8342, 0.5527], ["Si", 0.9992, 0.3328, 0.5524], ["C", 0.1667, 0.5, 0.5383], ["C", 0.3333, 0.8333, 0.5383], ["C", 0.1667, 1.0, 0.5383], ["C", 0.3333, 0.3333, 0.5383], ["C", 0.5, 0.6667, 0.5383], ["C", 0.5, 0.1667, 0.5383], ["C", 0.6667, 0.5, 0.5383], ["C", 0.8333, 0.8333, 0.5383], ["C", 0.6667, 1.0, 0.5383], ["C", 0.8333, 0.3333, 0.5383], ["C", 0.0, 0.6667, 0.5383], ["C", 0.0, 0.1667, 0.5383], ["Si", 0.1667, 0.5, 0.4963], ["Si", 0.3333, 0.8333, 0.4963], ["Si", 0.1667, 1.0, 0.4963], ["Si", 0.3333, 0.3333, 0.4963], ["Si", 0.5, 0.6667, 0.4963], ["Si", 0.5, 0.1667, 0.4963], ["Si", 0.6667, 0.5, 0.4963], ["Si", 0.8333, 0.8333, 0.4963], ["Si", 0.6667, 1.0, 0.4963], ["Si", 0.8333, 0.3333, 0.4963], ["Si", 0.0, 0.6667, 0.4963], ["Si", 0.0, 0.1667, 0.4963], ["C", 0.1667, 0.6667, 0.4823], ["C", 0.3333, 0.0, 0.4823], ["C", 0.1667, 0.1667, 0.4823], ["C", 0.3333, 0.5, 0.4823], ["C", 0.5, 0.8333, 0.4823], ["C", 0.5, 0.3333, 0.4823], ["C", 0.6667, 0.6667, 0.4823], ["C", 0.8333, 0.0, 0.4823], ["C", 0.6667, 0.1667, 0.4823], ["C", 0.8333, 0.5, 0.4823], ["C", 0.0, 0.8333, 0.4823], ["C", 0.0, 0.3333, 0.4823], ["Si", 0.1667, 0.6667, 0.4404], ["Si", 0.3333, 0.0, 0.4404], ["Si", 0.1667, 0.1667, 0.4404], ["Si", 0.3333, 0.5, 0.4404], ["Si", 0.5, 0.8333, 0.4404], ["Si", 0.5, 0.3333, 0.4404], ["Si", 0.6667, 0.6667, 0.4404], ["Si", 0.8333, 0.0, 0.4404], ["Si", 0.6667, 0.1667, 0.4404], ["Si", 0.8333, 0.5, 0.4404], ["Si", 0.0, 0.8333, 0.4404], ["Si", 0.0, 0.3333, 0.4404], ["C", 1.0, 0.5, 0.4266], ["C", 0.1667, 0.8333, 0.4266], ["C", 0.0, 0.0, 0.4266], ["C", 0.1667, 0.3333, 0.4266], ["C", 0.3333, 0.6667, 0.4266], ["C", 0.3333, 0.1667, 0.4266], ["C", 0.5, 0.5, 0.4266], ["C", 0.6667, 0.8333, 0.4266], ["C", 0.5, 1.0, 0.4266], ["C", 0.6667, 0.3333, 0.4266], ["C", 0.8333, 0.6667, 0.4266], ["C", 0.8333, 0.1667, 0.4266], ["Si", 1.0, 0.5, 0.3845], ["Si", 0.1667, 0.8333, 0.3845], ["Si", 0.0, 0.0, 0.3845], ["Si", 0.1667, 0.3333, 0.3845], ["Si", 0.3333, 0.6667, 0.3845], ["Si", 0.3333, 0.1667, 0.3845], ["Si", 0.5, 0.5, 0.3845], ["Si", 0.6667, 0.8333, 0.3845], ["Si", 0.5, 1.0, 0.3845], ["Si", 0.6667, 0.3333, 0.3845], ["Si", 0.8333, 0.6667, 0.3845], ["Si", 0.8333, 0.1667, 0.3845], ["C", 0.1667, 0.6667, 0.3706], ["C", 0.3333, 0.0, 0.3706], ["C", 0.1667, 0.1667, 0.3706], ["C", 0.3333, 0.5, 0.3706], ["C", 0.5, 0.8333, 0.3706], ["C", 0.5, 0.3333, 0.3706], ["C", 0.6667, 0.6667, 0.3706], ["C", 0.8333, 0.0, 0.3706], ["C", 0.6667, 0.1667, 0.3706], ["C", 0.8333, 0.5, 0.3706], ["C", 0.0, 0.8333, 0.3706], ["C", 0.0, 0.3333, 0.3706], ["H", 0.1667, 0.6667, 0.3468], ["H", 0.3333, 0.0, 0.3468], ["H", 0.1667, 0.1667, 0.3468], ["H", 0.3333, 0.5, 0.3468], ["H", 0.5, 0.8333, 0.3468], ["H", 0.5, 0.3333, 0.3468], ["H", 0.6667, 0.6667, 0.3468], ["H", 0.8333, 0.0, 0.3468], ["H", 0.6667, 0.1667, 0.3468], ["H", 0.8333, 0.5, 0.3468], ["H", 0.0, 0.8333, 0.3468], ["H", 0.0, 0.3333, 0.3468], ["Si", 0.9903, 0.4882, 0.9987], ["Si", 0.1632, 0.8389, 0.9987], ["Si", 0.9998, 0.0047, 0.0015], ["Si", 0.1715, 0.3348, 0.0023], ["Si", 0.3329, 0.6599, 0.9986], ["Si", 0.3319, 0.1682, 0.0007], ["Si", 0.5057, 0.5035, 0.0008], ["Si", 0.6651, 0.8415, 0.9973], ["Si", 0.4962, 0.9955, 0.0001], ["Si", 0.6664, 0.3287, 0.9992], ["Si", 0.8366, 0.6648, 0.0003], ["Si", 0.8386, 0.1697, 0.0021], ["C", 0.163, 0.6662, 0.0095], ["C", 0.3311, 0.9993, 0.0131], ["C", 0.1672, 0.1668, 0.0155], ["C", 0.3371, 0.5014, 0.0153], ["C", 0.4965, 0.8294, 0.0133], ["C", 0.5011, 0.3321, 0.0132], ["C", 0.6726, 0.6749, 0.0125], ["C", 0.832, 0.9998, 0.0139], ["C", 0.665, 0.163, 0.0141], ["C", 0.8301, 0.4968, 0.0142], ["C", 0.9996, 0.8349, 0.0138], ["C", 0.0043, 0.3347, 0.0156], ["Si", 0.1659, 0.6668, 0.0547], ["Si", 0.3325, 0.9994, 0.0558], ["Si", 0.1668, 0.167, 0.0567], ["Si", 0.3342, 0.5007, 0.0564], ["Si", 0.4997, 0.8321, 0.0555], ["Si", 0.5004, 0.333, 0.0556], ["Si", 0.668, 0.669, 0.0553], ["Si", 0.8325, 0.9993, 0.056], ["Si", 0.6661, 0.1661, 0.0559], ["Si", 0.8323, 0.4989, 0.0559], ["Si", 0.0002, 0.8334, 0.056], ["Si", 0.0007, 0.3339, 0.0566], ["C", 0.1667, 0.5, 0.0697], ["C", 0.3333, 0.8333, 0.0697], ["C", 0.1667, 1.0, 0.0697], ["C", 0.3333, 0.3333, 0.0697], ["C", 0.5, 0.6667, 0.0697], ["C", 0.5, 0.1667, 0.0697], ["C", 0.6667, 0.5, 0.0697], ["C", 0.8333, 0.8333, 0.0697], ["C", 0.6667, 1.0, 0.0697], ["C", 0.8333, 0.3333, 0.0697], ["C", 0.0, 0.6667, 0.0697], ["C", 0.0, 0.1667, 0.0697], ["Si", 0.1667, 0.5, 0.1117], ["Si", 0.3333, 0.8333, 0.1117], ["Si", 0.1667, 1.0, 0.1117], ["Si", 0.3333, 0.3333, 0.1117], ["Si", 0.5, 0.6667, 0.1117], ["Si", 0.5, 0.1667, 0.1117], ["Si", 0.6667, 0.5, 0.1117], ["Si", 0.8333, 0.8333, 0.1117], ["Si", 0.6667, 1.0, 0.1117], ["Si", 0.8333, 0.3333, 0.1117], ["Si", 0.0, 0.6667, 0.1117], ["Si", 0.0, 0.1667, 0.1117], ["C", 0.1667, 0.6667, 0.1257], ["C", 0.3333, 0.0, 0.1257], ["C", 0.1667, 0.1667, 0.1257], ["C", 0.3333, 0.5, 0.1257], ["C", 0.5, 0.8333, 0.1257], ["C", 0.5, 0.3333, 0.1257], ["C", 0.6667, 0.6667, 0.1257], ["C", 0.8333, 0.0, 0.1257], ["C", 0.6667, 0.1667, 0.1257], ["C", 0.8333, 0.5, 0.1257], ["C", 0.0, 0.8333, 0.1257], ["C", 0.0, 0.3333, 0.1257], ["Si", 0.1667, 0.6667, 0.1676], ["Si", 0.3333, 0.0, 0.1676], ["Si", 0.1667, 0.1667, 0.1676], ["Si", 0.3333, 0.5, 0.1676], ["Si", 0.5, 0.8333, 0.1676], ["Si", 0.5, 0.3333, 0.1676], ["Si", 0.6667, 0.6667, 0.1676], ["Si", 0.8333, 0.0, 0.1676], ["Si", 0.6667, 0.1667, 0.1676], ["Si", 0.8333, 0.5, 0.1676], ["Si", 0.0, 0.8333, 0.1676], ["Si", 0.0, 0.3333, 0.1676], ["C", 1.0, 0.5, 0.1814], ["C", 0.1667, 0.8333, 0.1814], ["C", 0.0, 0.0, 0.1814], ["C", 0.1667, 0.3333, 0.1814], ["C", 0.3333, 0.6667, 0.1814], ["C", 0.3333, 0.1667, 0.1814], ["C", 0.5, 0.5, 0.1814], ["C", 0.6667, 0.8333, 0.1814], ["C", 0.5, 1.0, 0.1814], ["C", 0.6667, 0.3333, 0.1814], ["C", 0.8333, 0.6667, 0.1814], ["C", 0.8333, 0.1667, 0.1814], ["Si", 1.0, 0.5, 0.2234], ["Si", 0.1667, 0.8333, 0.2234], ["Si", 0.0, 0.0, 0.2234], ["Si", 0.1667, 0.3333, 0.2234], ["Si", 0.3333, 0.6667, 0.2234], ["Si", 0.3333, 0.1667, 0.2234], ["Si", 0.5, 0.5, 0.2234], ["Si", 0.6667, 0.8333, 0.2234], ["Si", 0.5, 1.0, 0.2234], ["Si", 0.6667, 0.3333, 0.2234], ["Si", 0.8333, 0.6667, 0.2234], ["Si", 0.8333, 0.1667, 0.2234], ["C", 0.1667, 0.6667, 0.2374], ["C", 0.3333, 0.0, 0.2374], ["C", 0.1667, 0.1667, 0.2374], ["C", 0.3333, 0.5, 0.2374], ["C", 0.5, 0.8333, 0.2374], ["C", 0.5, 0.3333, 0.2374], ["C", 0.6667, 0.6667, 0.2374], ["C", 0.8333, 0.0, 0.2374], ["C", 0.6667, 0.1667, 0.2374], ["C", 0.8333, 0.5, 0.2374], ["C", 0.0, 0.8333, 0.2374], ["C", 0.0, 0.3333, 0.2374], ["H", 0.1667, 0.6667, 0.2612], ["H", 0.3333, 0.0, 0.2612], ["H", 0.1667, 0.1667, 0.2612], ["H", 0.3333, 0.5, 0.2612], ["H", 0.5, 0.8333, 0.2612], ["H", 0.5, 0.3333, 0.2612], ["H", 0.6667, 0.6667, 0.2612], ["H", 0.8333, 0.0, 0.2612], ["H", 0.6667, 0.1667, 0.2612], ["H", 0.8333, 0.5, 0.2612], ["H", 0.0, 0.8333, 0.2612], ["H", 0.0, 0.3333, 0.2612], ["O", 0.0992, 0.4767, 0.6939], ["Si", 0.0199, 0.2533, 0.828], ["O", 0.8777, 0.9091, 0.6989], ["Si", 0.5006, 0.6757, 0.6555], ["O", 0.6268, 0.1318, 0.8464], ["Si", 0.9839, 0.5192, 0.7101], ["O", 0.3847, 0.2748, 0.852], ["O", 0.0218, 0.6689, 0.7247], ["O", 0.8493, 0.1811, 0.9665], ["O", 0.3587, 0.6137, 0.8779], ["O", 0.3905, 0.0245, 0.6901], ["O", 0.8404, 0.4805, 0.6898], ["Si", 0.4436, 0.5486, 0.7133], ["O", 0.122, 0.792, 0.8037], ["O", 0.3333, 0.1529, 0.6441], ["O", 0.1436, 0.4478, 0.9221], ["Si", 0.0356, 0.5014, 0.9104], ["Si", 0.2733, 0.0109, 0.6662], ["O", 0.4952, 0.6822, 0.7928], ["O", 0.6676, 0.9919, 0.8027], ["O", 0.1366, 0.8716, 0.958], ["O", 0.2885, 0.7297, 0.7741], ["O", 0.0147, 0.0206, 0.9653], ["O", 0.4666, 0.3055, 0.7778], ["O", 0.6281, 0.2097, 0.7219], ["O", 0.3039, 0.4088, 0.6974], ["O", 0.8635, 0.3723, 0.9147], ["O", 0.5309, 0.545, 0.8346], ["La", 0.8805, 0.8883, 0.866], ["O", 0.378, 0.4539, 0.9204], ["O", 0.1657, 0.3561, 0.6454], ["O", 0.3685, 0.5852, 0.7413], ["O", 0.211, 0.7897, 0.857], ["O", 0.6435, 0.3888, 0.824], ["La", 0.0586, 0.2721, 0.7556], ["O", 0.5022, 0.5314, 0.6437], ["O", 0.0132, 0.1538, 0.7996], ["O", 0.5213, 0.5132, 0.9658], ["O", 0.6866, 0.1208, 0.9269], ["O", 0.9285, 0.7042, 0.8495], ["La", 0.3819, 0.1782, 0.7295], ["Si", 0.2774, 0.8697, 0.7867], ["O", 0.8261, 0.6391, 0.6438], ["O", 0.7526, 0.8082, 0.8226], ["O", 0.637, 0.4439, 0.8794], ["O", 0.9775, 0.5038, 0.642], ["Si", 0.8301, 0.4946, 0.6548], ["O", 0.2905, 0.9912, 0.7645], ["Si", 0.7521, 0.2732, 0.7461], ["Si", 0.707, 0.9718, 0.7694], ["Si", 0.5029, 0.7664, 0.8836], ["O", 0.4799, 0.975, 0.9641], ["O", 0.6773, 0.3149, 0.9628], ["Si", 0.9904, 0.7397, 0.938], ["O", 0.1569, 0.0854, 0.9136], ["O", 0.6449, 0.7512, 0.8894], ["O", 0.0623, 0.6532, 0.9237], ["La", 0.6301, 0.0518, 0.6808], ["O", 0.7827, 0.1405, 0.7559], ["O", 0.4086, 0.9466, 0.811], ["O", 0.9165, 0.3831, 0.734], ["O", 0.9536, 0.446, 0.9642], ["La", 0.2321, 0.61, 0.8381], ["O", 0.0483, 0.4959, 0.8749], ["O", 0.9949, 0.016, 0.6453], ["O", 0.1943, 0.341, 0.9666], ["O", 0.9098, 0.7832, 0.9142], ["Si", 0.149, 0.3646, 0.6807], ["O", 0.6845, 0.3505, 0.6429], ["Si", 0.0928, 0.8126, 0.8401], ["O", 0.3555, 0.6717, 0.6428], ["O", 0.8111, 0.1596, 0.6456], ["Si", 0.6271, 0.4103, 0.7887], ["La", 0.2462, 0.1563, 0.8066], ["O", 0.9621, 0.1646, 0.859], ["Si", 0.01, 0.0336, 0.6812], ["O", 0.2044, 0.1978, 0.7534], ["La", 0.8037, 0.3508, 0.8592], ["Si", 0.5435, 0.4129, 0.8498], ["Si", 0.5876, 0.9586, 0.9402], ["La", 0.8272, 0.7295, 0.7332], ["O", 0.5513, 0.8761, 0.7505], ["O", 0.162, 0.0342, 0.6887], ["O", 0.1164, 0.9778, 0.8414], ["Si", 0.2791, 0.4786, 0.9441], ["O", 0.5013, 0.6895, 0.691], ["O", 0.1974, 0.3552, 0.8322], ["O", 0.6801, 0.5846, 0.7845], ["O", 0.7363, 0.3708, 0.7715], ["O", 0.8043, 0.9029, 0.7607], ["La", 0.6435, 0.5799, 0.9225], ["Si", 0.6256, 0.6662, 0.8096], ["O", 0.1834, 0.8654, 0.6455], ["O", 0.4965, 0.8559, 0.9125], ["Si", 0.7987, 0.279, 0.9464], ["O", 0.6439, 0.8221, 0.6434], ["O", 0.6563, 0.8716, 0.9608], ["Si", 0.1594, 0.049, 0.9472], ["O", 0.3307, 0.6303, 0.9624], ["O", 0.3104, 0.1515, 0.9644], ["O", 0.0382, 0.1975, 0.6926], ["O", 0.5187, 0.849, 0.8513], ["La", 0.2162, 0.2968, 0.8845], ["O", 0.861, 0.6609, 0.9637], ["Si", 0.5579, 0.9847, 0.8291], ["O", 0.9626, 0.3623, 0.8186], ["O", 0.5773, 0.5286, 0.7216], ["O", 0.497, 0.997, 0.6413], ["Si", 0.4296, 0.7206, 0.7641]]}, "structure_after_r2scan": {"lattice_angstrom": [[9.228, 5.328, 0.0], [-9.228, 5.328, 0.0], [0.0, 0.0, 45.074]], "sites_fractional": [["Si", 0.999, 0.5012, 0.6062], ["Si", 0.1703, 0.8395, 0.6087], ["Si", 0.9982, 0.0032, 0.6093], ["Si", 0.1669, 0.3383, 0.609], ["Si", 0.335, 0.6696, 0.6065], ["Si", 0.3341, 0.1656, 0.6079], ["Si", 0.5002, 0.5043, 0.6077], ["Si", 0.6658, 0.8362, 0.6068], ["Si", 0.4996, 0.0009, 0.6058], ["Si", 0.6674, 0.334, 0.6069], ["Si", 0.8331, 0.6655, 0.6077], ["Si", 0.8292, 0.1672, 0.61], ["C", 0.1675, 0.6702, 0.5949], ["C", 0.3328, 0.0014, 0.5927], ["C", 0.1668, 0.1696, 0.5956], ["C", 0.3326, 0.5007, 0.5936], ["C", 0.5003, 0.8344, 0.5924], ["C", 0.4996, 0.3359, 0.5953], ["C", 0.6684, 0.6691, 0.5941], ["C", 0.8331, 0.0023, 0.5948], ["C", 0.6667, 0.1688, 0.5934], ["C", 0.8327, 0.5011, 0.5923], ["C", 0.0001, 0.8358, 0.5956], ["C", 0.9992, 0.3334, 0.5949], ["Si", 0.1671, 0.6678, 0.5523], ["Si", 0.3328, 1.0, 0.5517], ["Si", 0.1665, 0.1672, 0.5528], ["Si", 0.3329, 0.4996, 0.552], ["Si", 0.5001, 0.8334, 0.5514], ["Si", 0.4997, 0.3337, 0.5524], ["Si", 0.6672, 0.6671, 0.5521], ["Si", 0.8331, 0.0005, 0.5526], ["Si", 0.6672, 0.1673, 0.552], ["Si", 0.8329, 0.4999, 0.5514], ["Si", 1.0, 0.8338, 0.5528], ["Si", 0.9995, 0.3326, 0.5526], ["C", 0.1667, 0.5, 0.5383], ["C", 0.3333, 0.8333, 0.5383], ["C", 0.1667, 1.0, 0.5383], ["C", 0.3333, 0.3333, 0.5383], ["C", 0.5, 0.6667, 0.5383], ["C", 0.5, 0.1667, 0.5383], ["C", 0.6667, 0.5, 0.5383], ["C", 0.8333, 0.8333, 0.5383], ["C", 0.6667, 1.0, 0.5383], ["C", 0.8333, 0.3333, 0.5383], ["C", 0.0, 0.6667, 0.5383], ["C", 0.0, 0.1667, 0.5383], ["Si", 0.1667, 0.5, 0.4963], ["Si", 0.3333, 0.8333, 0.4963], ["Si", 0.1667, 1.0, 0.4963], ["Si", 0.3333, 0.3333, 0.4963], ["Si", 0.5, 0.6667, 0.4963], ["Si", 0.5, 0.1667, 0.4963], ["Si", 0.6667, 0.5, 0.4963], ["Si", 0.8333, 0.8333, 0.4963], ["Si", 0.6667, 1.0, 0.4963], ["Si", 0.8333, 0.3333, 0.4963], ["Si", 0.0, 0.6667, 0.4963], ["Si", 0.0, 0.1667, 0.4963], ["C", 0.1667, 0.6667, 0.4823], ["C", 0.3333, 0.0, 0.4823], ["C", 0.1667, 0.1667, 0.4823], ["C", 0.3333, 0.5, 0.4823], ["C", 0.5, 0.8333, 0.4823], ["C", 0.5, 0.3333, 0.4823], ["C", 0.6667, 0.6667, 0.4823], ["C", 0.8333, 0.0, 0.4823], ["C", 0.6667, 0.1667, 0.4823], ["C", 0.8333, 0.5, 0.4823], ["C", 0.0, 0.8333, 0.4823], ["C", 0.0, 0.3333, 0.4823], ["Si", 0.1667, 0.6667, 0.4404], ["Si", 0.3333, 0.0, 0.4404], ["Si", 0.1667, 0.1667, 0.4404], ["Si", 0.3333, 0.5, 0.4404], ["Si", 0.5, 0.8333, 0.4404], ["Si", 0.5, 0.3333, 0.4404], ["Si", 0.6667, 0.6667, 0.4404], ["Si", 0.8333, 0.0, 0.4404], ["Si", 0.6667, 0.1667, 0.4404], ["Si", 0.8333, 0.5, 0.4404], ["Si", 0.0, 0.8333, 0.4404], ["Si", 0.0, 0.3333, 0.4404], ["C", 1.0, 0.5, 0.4266], ["C", 0.1667, 0.8333, 0.4266], ["C", 0.0, 0.0, 0.4266], ["C", 0.1667, 0.3333, 0.4266], ["C", 0.3333, 0.6667, 0.4266], ["C", 0.3333, 0.1667, 0.4266], ["C", 0.5, 0.5, 0.4266], ["C", 0.6667, 0.8333, 0.4266], ["C", 0.5, 1.0, 0.4266], ["C", 0.6667, 0.3333, 0.4266], ["C", 0.8333, 0.6667, 0.4266], ["C", 0.8333, 0.1667, 0.4266], ["Si", 1.0, 0.5, 0.3845], ["Si", 0.1667, 0.8333, 0.3845], ["Si", 0.0, 0.0, 0.3845], ["Si", 0.1667, 0.3333, 0.3845], ["Si", 0.3333, 0.6667, 0.3845], ["Si", 0.3333, 0.1667, 0.3845], ["Si", 0.5, 0.5, 0.3845], ["Si", 0.6667, 0.8333, 0.3845], ["Si", 0.5, 1.0, 0.3845], ["Si", 0.6667, 0.3333, 0.3845], ["Si", 0.8333, 0.6667, 0.3845], ["Si", 0.8333, 0.1667, 0.3845], ["C", 0.1667, 0.6667, 0.3706], ["C", 0.3333, 0.0, 0.3706], ["C", 0.1667, 0.1667, 0.3706], ["C", 0.3333, 0.5, 0.3706], ["C", 0.5, 0.8333, 0.3706], ["C", 0.5, 0.3333, 0.3706], ["C", 0.6667, 0.6667, 0.3706], ["C", 0.8333, 0.0, 0.3706], ["C", 0.6667, 0.1667, 0.3706], ["C", 0.8333, 0.5, 0.3706], ["C", 0.0, 0.8333, 0.3706], ["C", 0.0, 0.3333, 0.3706], ["H", 0.1667, 0.6667, 0.3468], ["H", 0.3333, 0.0, 0.3468], ["H", 0.1667, 0.1667, 0.3468], ["H", 0.3333, 0.5, 0.3468], ["H", 0.5, 0.8333, 0.3468], ["H", 0.5, 0.3333, 0.3468], ["H", 0.6667, 0.6667, 0.3468], ["H", 0.8333, 0.0, 0.3468], ["H", 0.6667, 0.1667, 0.3468], ["H", 0.8333, 0.5, 0.3468], ["H", 0.0, 0.8333, 0.3468], ["H", 0.0, 0.3333, 0.3468], ["Si", 0.9908, 0.487, 0.9991], ["Si", 0.1635, 0.836, 0.9993], ["Si", 0.9998, 0.0026, 0.0018], ["Si", 0.1714, 0.3325, 0.0025], ["Si", 0.3328, 0.657, 0.9981], ["Si", 0.3318, 0.1663, 0.0009], ["Si", 0.5058, 0.5026, 0.0006], ["Si", 0.6652, 0.8405, 0.9975], ["Si", 0.4963, 0.9942, 0.0001], ["Si", 0.6669, 0.328, 0.9994], ["Si", 0.8367, 0.6634, 0.0006], ["Si", 0.8389, 0.1683, 0.0023], ["C", 0.1637, 0.6643, 0.0095], ["C", 0.3315, 0.9979, 0.0134], ["C", 0.1671, 0.1651, 0.0158], ["C", 0.3371, 0.4997, 0.0154], ["C", 0.4958, 0.8275, 0.0133], ["C", 0.5012, 0.3311, 0.0131], ["C", 0.6729, 0.6738, 0.0126], ["C", 0.8323, 0.9986, 0.0141], ["C", 0.6652, 0.162, 0.0142], ["C", 0.8305, 0.4958, 0.0145], ["C", 0.9999, 0.8332, 0.0141], ["C", 0.0048, 0.3333, 0.0158], ["Si", 0.1661, 0.6663, 0.0546], ["Si", 0.3326, 0.9991, 0.0557], ["Si", 0.1668, 0.1667, 0.0567], ["Si", 0.3343, 0.5005, 0.0562], ["Si", 0.4993, 0.8314, 0.0553], ["Si", 0.5003, 0.3327, 0.0555], ["Si", 0.6681, 0.669, 0.0551], ["Si", 0.8326, 0.9991, 0.0559], ["Si", 0.6661, 0.1658, 0.0558], ["Si", 0.8323, 0.4986, 0.0559], ["Si", 1.0, 0.8331, 0.056], ["Si", 0.0009, 0.3336, 0.0565], ["C", 0.1667, 0.5, 0.0697], ["C", 0.3333, 0.8333, 0.0697], ["C", 0.1667, 1.0, 0.0697], ["C", 0.3333, 0.3333, 0.0697], ["C", 0.5, 0.6667, 0.0697], ["C", 0.5, 0.1667, 0.0697], ["C", 0.6667, 0.5, 0.0697], ["C", 0.8333, 0.8333, 0.0697], ["C", 0.6667, 1.0, 0.0697], ["C", 0.8333, 0.3333, 0.0697], ["C", 0.0, 0.6667, 0.0697], ["C", 0.0, 0.1667, 0.0697], ["Si", 0.1667, 0.5, 0.1117], ["Si", 0.3333, 0.8333, 0.1117], ["Si", 0.1667, 1.0, 0.1117], ["Si", 0.3333, 0.3333, 0.1117], ["Si", 0.5, 0.6667, 0.1117], ["Si", 0.5, 0.1667, 0.1117], ["Si", 0.6667, 0.5, 0.1117], ["Si", 0.8333, 0.8333, 0.1117], ["Si", 0.6667, 1.0, 0.1117], ["Si", 0.8333, 0.3333, 0.1117], ["Si", 0.0, 0.6667, 0.1117], ["Si", 0.0, 0.1667, 0.1117], ["C", 0.1667, 0.6667, 0.1257], ["C", 0.3333, 0.0, 0.1257], ["C", 0.1667, 0.1667, 0.1257], ["C", 0.3333, 0.5, 0.1257], ["C", 0.5, 0.8333, 0.1257], ["C", 0.5, 0.3333, 0.1257], ["C", 0.6667, 0.6667, 0.1257], ["C", 0.8333, 0.0, 0.1257], ["C", 0.6667, 0.1667, 0.1257], ["C", 0.8333, 0.5, 0.1257], ["C", 0.0, 0.8333, 0.1257], ["C", 0.0, 0.3333, 0.1257], ["Si", 0.1667, 0.6667, 0.1676], ["Si", 0.3333, 0.0, 0.1676], ["Si", 0.1667, 0.1667, 0.1676], ["Si", 0.3333, 0.5, 0.1676], ["Si", 0.5, 0.8333, 0.1676], ["Si", 0.5, 0.3333, 0.1676], ["Si", 0.6667, 0.6667, 0.1676], ["Si", 0.8333, 0.0, 0.1676], ["Si", 0.6667, 0.1667, 0.1676], ["Si", 0.8333, 0.5, 0.1676], ["Si", 0.0, 0.8333, 0.1676], ["Si", 0.0, 0.3333, 0.1676], ["C", 1.0, 0.5, 0.1814], ["C", 0.1667, 0.8333, 0.1814], ["C", 0.0, 0.0, 0.1814], ["C", 0.1667, 0.3333, 0.1814], ["C", 0.3333, 0.6667, 0.1814], ["C", 0.3333, 0.1667, 0.1814], ["C", 0.5, 0.5, 0.1814], ["C", 0.6667, 0.8333, 0.1814], ["C", 0.5, 1.0, 0.1814], ["C", 0.6667, 0.3333, 0.1814], ["C", 0.8333, 0.6667, 0.1814], ["C", 0.8333, 0.1667, 0.1814], ["Si", 1.0, 0.5, 0.2234], ["Si", 0.1667, 0.8333, 0.2234], ["Si", 0.0, 0.0, 0.2234], ["Si", 0.1667, 0.3333, 0.2234], ["Si", 0.3333, 0.6667, 0.2234], ["Si", 0.3333, 0.1667, 0.2234], ["Si", 0.5, 0.5, 0.2234], ["Si", 0.6667, 0.8333, 0.2234], ["Si", 0.5, 1.0, 0.2234], ["Si", 0.6667, 0.3333, 0.2234], ["Si", 0.8333, 0.6667, 0.2234], ["Si", 0.8333, 0.1667, 0.2234], ["C", 0.1667, 0.6667, 0.2374], ["C", 0.3333, 0.0, 0.2374], ["C", 0.1667, 0.1667, 0.2374], ["C", 0.3333, 0.5, 0.2374], ["C", 0.5, 0.8333, 0.2374], ["C", 0.5, 0.3333, 0.2374], ["C", 0.6667, 0.6667, 0.2374], ["C", 0.8333, 0.0, 0.2374], ["C", 0.6667, 0.1667, 0.2374], ["C", 0.8333, 0.5, 0.2374], ["C", 0.0, 0.8333, 0.2374], ["C", 0.0, 0.3333, 0.2374], ["H", 0.1667, 0.6667, 0.2612], ["H", 0.3333, 0.0, 0.2612], ["H", 0.1667, 0.1667, 0.2612], ["H", 0.3333, 0.5, 0.2612], ["H", 0.5, 0.8333, 0.2612], ["H", 0.5, 0.3333, 0.2612], ["H", 0.6667, 0.6667, 0.2612], ["H", 0.8333, 0.0, 0.2612], ["H", 0.6667, 0.1667, 0.2612], ["H", 0.8333, 0.5, 0.2612], ["H", 0.0, 0.8333, 0.2612], ["H", 0.0, 0.3333, 0.2612], ["O", 0.1051, 0.4752, 0.6936], ["Si", 0.0314, 0.2454, 0.8295], ["O", 0.8909, 0.9143, 0.7013], ["Si", 0.499, 0.6752, 0.6559], ["O", 0.6334, 0.1185, 0.8517], ["Si", 0.9887, 0.5095, 0.7115], ["O", 0.3998, 0.2622, 0.8525], ["O", 0.0193, 0.6526, 0.7284], ["O", 0.851, 0.1802, 0.9668], ["O", 0.3581, 0.6078, 0.8808], ["O", 0.394, 0.0185, 0.6898], ["O", 0.8487, 0.4812, 0.6906], ["Si", 0.4457, 0.5546, 0.7146], ["O", 0.1455, 0.8516, 0.8017], ["O", 0.3375, 0.1505, 0.644], ["O", 0.1438, 0.4392, 0.9222], ["Si", 0.0416, 0.5003, 0.9111], ["Si", 0.2796, 0.0069, 0.6654], ["O", 0.4886, 0.6592, 0.7952], ["O", 0.6653, 0.9806, 0.8057], ["O", 0.136, 0.8659, 0.9588], ["O", 0.2943, 0.7264, 0.7815], ["O", 0.015, 0.0158, 0.9656], ["O", 0.4721, 0.3045, 0.7778], ["O", 0.6367, 0.2149, 0.7196], ["O", 0.3125, 0.4103, 0.6981], ["O", 0.8688, 0.3728, 0.9153], ["O", 0.5417, 0.535, 0.8367], ["La", 0.8812, 0.882, 0.8666], ["O", 0.3753, 0.4351, 0.9206], ["O", 0.172, 0.3557, 0.6456], ["O", 0.3633, 0.5824, 0.7424], ["O", 0.2206, 0.7861, 0.8514], ["O", 0.654, 0.3787, 0.8232], ["La", 0.0198, 0.1925, 0.7526], ["O", 0.5029, 0.5323, 0.6442], ["O", 0.0223, 0.1437, 0.8017], ["O", 0.5229, 0.5158, 0.9657], ["O", 0.6891, 0.1221, 0.9274], ["O", 0.9416, 0.717, 0.8465], ["La", 0.3874, 0.1732, 0.7287], ["Si", 0.2997, 0.8832, 0.7873], ["O", 0.8296, 0.6383, 0.6443], ["O", 0.7515, 0.8038, 0.823], ["O", 0.651, 0.4356, 0.8796], ["O", 0.9804, 0.5031, 0.6422], ["Si", 0.8347, 0.4944, 0.6556], ["O", 0.3353, 0.9858, 0.7595], ["Si", 0.7542, 0.2729, 0.7452], ["Si", 0.6991, 0.9677, 0.7719], ["Si", 0.5027, 0.7606, 0.8849], ["O", 0.4805, 0.975, 0.9642], ["O", 0.6785, 0.3153, 0.9629], ["Si", 0.9915, 0.7323, 0.9385], ["O", 0.1539, 0.0633, 0.9142], ["O", 0.6442, 0.7443, 0.8908], ["O", 0.0723, 0.6515, 0.9256], ["La", 0.631, 0.0494, 0.6799], ["O", 0.7566, 0.1334, 0.7593], ["O", 0.424, 0.9719, 0.8123], ["O", 0.9216, 0.3633, 0.7331], ["O", 0.9526, 0.4433, 0.9648], ["La", 0.2372, 0.5933, 0.8392], ["O", 0.0521, 0.5033, 0.8757], ["O", 0.993, 0.009, 0.6455], ["O", 0.1949, 0.3358, 0.9669], ["O", 0.9084, 0.7672, 0.9137], ["Si", 0.1576, 0.3648, 0.681], ["O", 0.688, 0.3513, 0.6436], ["Si", 0.1073, 0.8282, 0.8392], ["O", 0.3549, 0.6709, 0.6429], ["O", 0.8138, 0.1586, 0.6457], ["Si", 0.6337, 0.4083, 0.7883], ["La", 0.2554, 0.148, 0.8072], ["O", 0.9688, 0.159, 0.8608], ["Si", 0.0177, 0.0307, 0.6809], ["O", 0.1983, 0.1597, 0.7545], ["La", 0.8134, 0.3383, 0.8602], ["Si", 0.557, 0.4011, 0.8499], ["Si", 0.5895, 0.9596, 0.9405], ["La", 0.8341, 0.7252, 0.7346], ["O", 0.5492, 0.8582, 0.7537], ["O", 0.168, 0.0299, 0.6879], ["O", 0.1319, 0.9902, 0.8474], ["Si", 0.2799, 0.4699, 0.9437], ["O", 0.497, 0.6913, 0.6913], ["O", 0.2086, 0.3407, 0.8345], ["O", 0.6867, 0.5829, 0.7858], ["O", 0.7457, 0.3828, 0.7685], ["O", 0.8202, 0.9307, 0.7609], ["La", 0.6435, 0.5662, 0.9224], ["Si", 0.6275, 0.6567, 0.8114], ["O", 0.1853, 0.8618, 0.6451], ["O", 0.5, 0.8572, 0.9128], ["Si", 0.8016, 0.2798, 0.9469], ["O", 0.643, 0.8214, 0.6438], ["O", 0.6583, 0.8737, 0.9612], ["Si", 0.1591, 0.0387, 0.9483], ["O", 0.3305, 0.6227, 0.962], ["O", 0.3096, 0.1472, 0.9647], ["O", 0.0482, 0.1953, 0.692], ["O", 0.5112, 0.8356, 0.852], ["La", 0.2242, 0.2681, 0.8849], ["O", 0.8624, 0.6582, 0.9641], ["Si", 0.5578, 0.9795, 0.8318], ["O", 0.9774, 0.3578, 0.821], ["O", 0.586, 0.5461, 0.7233], ["O", 0.4944, 0.9954, 0.6411], ["Si", 0.4246, 0.7063, 0.7677]]}, "definitions": "The barrier for holes is the channel's valence edge less the insulator's, and that for electrons is the insulator's conduction edge less the channel's. By our own rule, the glass's valence edge passes over one filled level for every 20 anions, which in oxides usually puts it 0.2 to 0.7 eV under the highest, and with nitrogen can put it further. Its conduction edge passes over up to as many empty levels that are spread over fewer than ten atoms.", "run_times": ["r²SCAN and HSE06 on the channel's crystal (8 atoms): 8 s on 16 vCPUs (Intel Xeon).", "melt, quench and vibrations of the glass with PET-MAD, 6 runs (114 atoms): 1,766 to 1,977 s each on 4 vCPUs (AMD EPYC).", "r²SCAN relaxation of the glass in the DFT code, 6 runs (114 atoms): 134 to 541 s each on 16 vCPUs (AMD EPYC, Intel Xeon).", "levels of the glass in the DFT code, once with HSE06 and twice with dielectric-dependent PBE0, 6 runs (114 atoms): 305 to 503 s each on 16 vCPUs (AMD EPYC, Intel Xeon).", "melt and quench of the insulator on the channel with PET-MAD, 10 runs (277 atoms): 1,100 to 1,581 s each on 16 vCPUs (AMD EPYC).", "r²SCAN relaxation of the stack in the DFT code, 10 runs (373 atoms): 198 to 495 s each on 16 vCPUs (AMD EPYC, Intel Xeon)."]}